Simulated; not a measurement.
{"formula": "KLi6IrO6", "space_group": "R-3m", "property": "a calculation that gave no result", "of": {"calculation": "magnetocrystalline anisotropy", "settings": {"functional": "r2SCAN", "self-consistent": false}}, "method": {"name": "magnetocrystalline anisotropy, for the crystal as relaxed in r²SCAN", "program": "dft"}, "notes": ["The remaining notes are on the crystal's structure and ground state.", "The ground state's two gaps alone don't show whether spin–orbit coupling has inverted the bands.", "The magnetic orders were compared without spin–orbit coupling, which is strong on Ir, and can change which is lowest.", "r²SCAN can choose the wrong magnetic order, or give one to a crystal that really has none."], "caution": "The crystal's structure or ground state is in some doubt; see the notes after the results.", "structure": {"cell": {"a": 8.161, "c": 7.107}, "sites": [["K", "3a", 0, 0, 0], ["Li", "18g", 0.3393, 0, 0.5], ["Ir", "3b", 0, 0, 0.5], ["O", "18h", 0.1177, 0.8823, 0.6565]], "relaxed_in": "r²SCAN", "starting_structure": "a calculated one from the Materials Project"}, "ground_state": {"method": "r²SCAN", "program": "dft", "energy_above_hull_meV_per_atom": 0, "magnetic_order": "antiferromagnetic"}, "notes_on_the_results": {"notes": ["The anisotropy is not settled, since second variation couldn't be solved, and self-consistent runs alone aren't made for an order of so low a symmetry. The finest k-mesh has 60 points, with a smearing of 0.05 eV.", "The remaining notes are on the crystal's structure and ground state.", "A distortion to a lower symmetry strains the crystal by up to 1.4% and shifts atoms by up to 0.03 Å, which is averaged out in the structure that is given.", "Without a U, the gap in r²SCAN of a compound with moments on an open d shell can be several times too narrow.", "By the formula's charges, its Ir has four 5d electrons, and in an octahedron spin–orbit coupling usually leaves such an ion with no moment (J = 0). So the real crystal may well have no moments on Ir, and no order of them. In our tests K₂OsBr₆ and Ba₂YIrO₆ kept their moments even with the coupling, though both are really non-magnetic (Warzanowski et al., doi:10.1103/PhysRevB.108.125120, 2023; and Hammerath et al., arXiv:1707.06027, 2017)."]}, "run_times": {"this_calculation": ["r²SCAN single point with force-theorem magnetic anisotropy, stopped by an error (28 atoms, 60 k-points, spin-polarised): 36 s on 16 vCPUs (AMD EPYC).", "r²SCAN single point (28 atoms, 60 k-points, spin-polarised): 16 s on 16 vCPUs (AMD EPYC).", "pymatgen, Ewald sums of magnetic dipoles: 1 s on 4 vCPUs (AMD EPYC).", "Together these used 14 vCPU-minutes."]}}